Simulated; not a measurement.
{"subject": "Diffusion of F as an interstitial along the coincidence interface of NiAl(110) with Si-terminated 3C-SiC(111)", "series": ["Interstitials diffusing along the coincidence interface of NiAl(110) with Si-terminated 3C-SiC(111), in which the moving element changes", "Diffusion of F as an interstitial along interfaces of NiAl (CsCl type), in which the liner or cap changes"], "method": "Plane-wave PAW r²SCAN, at a cutoff of 570 eV, with no spin–orbit coupling, zero-point energy, tunnelling or entropy. The periodic cell has 232 sites and one defect, 8.1 Å from its images. Its size is fixed, as are the atoms at its second interface, 12.2 Å away through the NiAl and 10.3 Å on the other side. The perfect crystal's cell has 128 sites, and meshes that are about as dense. A learned potential proposed the defect's forms and the hops between them, some of several atoms at once, from 4.5 Å into the NiAl, where heights are negative, to 1.0 Å beyond the interface. The guest wasn't tried on the sites of the SiC or inside that, where it may lie lower. An optimiser of ours then relaxed on r²SCAN's forces the forms that might be lowest, and the forms and saddles of the lowest routes, aiming at 0.03 eV/Å, on 3 k-points and with a Gaussian smearing of 0.25 eV. Those runs had no spin. Hops in which atoms pass from site to site in a ring round the cell, or that take an antisite about half its width from the rest of the defect, were left out. Each relaxed hop was traced from end to end, in steps that move no atom by more than about 1 Å, so a short one may have no points but its ends and its top. No frequencies were calculated. Each energy is a single point on 22 k-points, with a search for lower electronic states, extrapolated from a smearing of 0.15 eV. There the program solves a few k-points and interpolates to the rest, and the search's trials take a coarser mesh. The other methods are such single points on r²SCAN's deciding structures, on 22 k-points, scaled to their own volume of NiAl: PBEsol (510 eV, lengths × 0.9993) and RPBE (510 eV, lengths × 1.0186). Lengths, charges and moments are r²SCAN's. A route is a chain of hops that carries F on without end, at least partly along the named direction, and its migration barrier is its highest point over that defect's lowest form. Each migration barrier counts from the lowest state in its own cell, so where the interface binds the mover it can have a higher one than the crystal and still carry more.", "known_errors": "In random cases without a gap, a second search, twice as hard and on another potential, changed the easiest direction's value by 0.03 eV on average (2% of the mean value), and by over 0.1 eV in 4 of 32, and the other direction's by 0.02 eV on average (1% of the mean value), and by over 0.1 eV in 3 of 32. In tests, mostly of metals' grain boundaries, a new search in a cell of about twice the area changed the easiest direction's value by 0.15 eV on average (8% of the mean value), and by over 0.1 eV in 7 of 12, and the other direction's by 0.13 eV on average (6% of the mean value), and by over 0.1 eV in 3 of 11. One ordered boundary or interface at 0 K isn't a real one, which is more disordered and has many routes.", "lab_check": "This sort missed its lab check, of activation energies along wires' interfaces. Differences between liners or caps were off by 0.39 eV, or 128% of their measured size. Real liners and caps are often amorphous, and ours are crystals.", "clean_interface": {"method": "r²SCAN", "surface_cells_of_wire_and_partner": [10, 14], "angle_between_their_shortest_lattice_vectors_deg": 10.9, "wire_strain_percent": 0, "partner_principal_strains_percent": [1.4, -0.6], "wire_thickness_A": 12.2, "partner_thickness_A": 10.4, "wire_atoms_in_a_full_layer": 20, "wire_atoms_added_at_the_interface": 0, "wires_outer_layers": [{"atoms": 20, "spacing_from_the_partners_first_layer_A": 2.3}], "pairs_across_the_interface": {"Al-C": {"shortest_A": 3.08}, "Al-Si": {"shortest_A": 2.46, "within_2.78_A": {"pairs_per_nm2": 5.2, "mean_A": 2.58}}, "Ni-C": {"shortest_A": 2.21, "within_2.4_A": {"pairs_per_nm2": 0.9, "mean_A": 2.21}}, "Ni-Si": {"shortest_A": 2.33, "within_2.82_A": {"pairs_per_nm2": 11.2, "mean_A": 2.45}}}, "work_of_separation_J_m2": 3.04, "work_of_adhesion_against_a_perfect_face_J_m2": 3.04, "work_of_parting_one_layer_within_the_wire_J_m2": 3.46, "found_by": "learned potentials' searches over translations and the number of the wire's formula units, with the lowest forms relaxed in r²SCAN. The orientation and termination were chosen, and the interface was kept sharp."}, "in_the_perfect_crystal": [{"defect": "F as an interstitial", "searched": {"PET-MAD": {"starts": 23, "forms": 2, "paths": 85}, "r²SCAN": {"forms": 1, "paths": 7, "further_tops_looked_at": 5}}, "forms": [{"form": "A", "F": {"neighbours_A": {"Al": [1.77, 1.77], "Ni": [2.11, 2.12]}, "next_atom_beyond_those_A": 2.57, "Voronoi_volume_A3": 9.3}, "over_the_lowest_form_eV": {"r²SCAN": 0.0}}], "main_hops": [{"hop": 1, "between_forms": ["A", "A"], "atoms_that_move_A": [["F", 0.85]], "F_at_the_top": {"neighbours_A": {"Al": [1.76, 1.76]}, "next_atom_beyond_those_A": 2.09, "Voronoi_volume_A3": 9.3, "Bader_charge_e": -1.03}, "top_over_its_two_ends_eV": {"r²SCAN": [0.01, 0.01]}, "top_over_the_lowest_form_eV": {"r²SCAN": 0.01}}, {"hop": 2, "between_forms": ["A", "A"], "atoms_that_move_A": [["F", 2.21]], "F_at_the_top": {"neighbours_A": {"Al": [1.79, 2.18, 2.18], "Ni": [1.98, 1.98]}, "next_atom_beyond_those_A": 2.65, "Voronoi_volume_A3": 9.2, "Bader_charge_e": -1.02}, "top_over_its_two_ends_eV": {"r²SCAN": [0.34, 0.34]}, "top_over_the_lowest_form_eV": {"r²SCAN": 0.34}}], "lowest_route_in_any_direction": {"hops_in_a_repeat": 3, "repeat_A": 2.86, "highest_hop": 2, "migration_barrier_eV": {"r²SCAN": 0.34, "PBEsol": 0.24, "RPBE": 0.3}}}], "at_the_interface": [{"defect": "F as an interstitial", "searched": {"PET-MAD": {"starts": 224, "forms": 62, "paths": 443}, "r²SCAN": {"forms": 17, "paths": 18, "further_tops_looked_at": 34}}, "forms": [{"form": "A", "F": {"height_A": -0.1, "neighbours_A": {"Si": [1.69], "Al": [1.74]}, "next_atom_beyond_those_A": 2.38, "Voronoi_volume_A3": 11.9, "Bader_charge_e": -1.0}, "over_the_lowest_form_eV": {"r²SCAN": 0.0}}, {"form": "B", "F": {"height_A": -0.16, "neighbours_A": {"Si": [1.71], "Al": [1.77]}, "next_atom_beyond_those_A": 2.33, "Voronoi_volume_A3": 11.7, "Bader_charge_e": -1.0}, "atoms_between_sites": ["F", "Ni"], "over_the_lowest_form_eV": {"r²SCAN": 0.27}}, {"form": "C", "F": {"height_A": -0.07, "neighbours_A": {"Si": [1.66], "Al": [1.72]}, "next_atom_beyond_those_A": 2.4, "Voronoi_volume_A3": 12.0, "Bader_charge_e": -1.01}, "over_the_lowest_form_eV": {"r²SCAN": 0.33}}, {"form": "D", "F": {"height_A": -0.15, "neighbours_A": {"Si": [1.69], "Al": [1.76]}, "next_atom_beyond_those_A": 2.2, "Voronoi_volume_A3": 11.6, "Bader_charge_e": -1.0}, "over_the_lowest_form_eV": {"r²SCAN": 0.37}}, {"form": "E", "F": {"height_A": -0.16, "neighbours_A": {"Si": [1.71], "Al": [1.97, 2.08], "Ni": [2.27]}, "next_atom_beyond_those_A": 2.69, "Voronoi_volume_A3": 11.0}, "over_the_lowest_form_eV": {"r²SCAN": 0.38}}, {"form": "F", "F": {"height_A": -0.14, "neighbours_A": {"Si": [1.69], "Al": [1.85]}, "next_atom_beyond_those_A": 2.3, "Voronoi_volume_A3": 11.3, "Bader_charge_e": -1.03}, "atoms_between_sites": ["F", "Ni", "Ni"], "host_atoms_well_off_their_sites": 2, "over_the_lowest_form_eV": {"r²SCAN": 0.44}}, {"form": "G", "F": {"height_A": -0.19, "neighbours_A": {"Si": [1.71], "Al": [1.91], "Ni": [2.06]}, "next_atom_beyond_those_A": 2.45, "Voronoi_volume_A3": 11.3, "Bader_charge_e": -0.98}, "over_the_lowest_form_eV": {"r²SCAN": 0.79}}, {"form": "H", "F": {"height_A": -0.63, "neighbours_A": {"Al": [1.74]}, "next_atom_beyond_those_A": 2.21, "Voronoi_volume_A3": 11.5, "Bader_charge_e": -0.95}, "atoms_between_sites": ["F", "Ni", "Ni"], "host_atoms_well_off_their_sites": 2, "over_the_lowest_form_eV": {"r²SCAN": 1.06}}, {"form": "I", "F": {"height_A": -0.1, "neighbours_A": {"Si": [1.68], "Ni": [1.93], "Al": [2.1]}, "next_atom_beyond_those_A": 2.48, "Voronoi_volume_A3": 11.6, "Bader_charge_e": -0.97}, "over_the_lowest_form_eV": {"r²SCAN": 1.28}}, {"form": "J", "F": {"height_A": -0.44, "neighbours_A": {"Al": [1.81, 1.9]}, "next_atom_beyond_those_A": 2.29, "Voronoi_volume_A3": 10.1, "Bader_charge_e": -1.01}, "over_the_lowest_form_eV": {"r²SCAN": 1.29}}, {"form": "K", "F": {"height_A": -0.11, "neighbours_A": {"Si": [1.67], "Ni": [1.92], "Al": [2.13]}, "next_atom_beyond_those_A": 2.46, "Voronoi_volume_A3": 11.9, "Bader_charge_e": -0.96}, "over_the_lowest_form_eV": {"r²SCAN": 1.39}}, {"form": "L", "F": {"height_A": -0.58, "neighbours_A": {"Al": [1.83, 1.93], "Ni": [1.93]}, "next_atom_beyond_those_A": 2.41, "Voronoi_volume_A3": 10.5, "Bader_charge_e": -0.97}, "over_the_lowest_form_eV": {"r²SCAN": 1.61}}], "main_hops": [{"hop": 1, "between_forms": ["I", "K"], "atoms_that_move_A": [["F", 1.04]], "F_at_the_top": {"height_A": -0.07, "neighbours_A": {"Si": [1.62], "Ni": [1.92]}, "next_atom_beyond_those_A": 2.51, "Voronoi_volume_A3": 12.4, "Bader_charge_e": -0.95}, "top_over_its_two_ends_eV": {"r²SCAN": [0.17, 0.06]}, "top_over_the_lowest_form_eV": {"r²SCAN": 1.45}}, {"hop": 2, "between_forms": ["C", "L"], "atoms_that_move_A": [["F", 1.37]], "F_at_the_top": {"height_A": -0.5, "neighbours_A": {"Al": [1.89, 1.9], "Ni": [1.95]}, "next_atom_beyond_those_A": 2.31, "Voronoi_volume_A3": 10.4, "Bader_charge_e": -0.98, "moment_muB": 0.04}, "top_over_its_two_ends_eV": {"r²SCAN": [1.28, 0.0]}, "top_over_the_lowest_form_eV": {"r²SCAN": 1.61}}, {"hop": 3, "between_forms": ["D", "G"], "atoms_that_move_A": [["F", 3.5]], "F_at_the_top": {"height_A": -0.15, "neighbours_A": {"Al": [1.75], "Si": [2.0], "Ni": [2.14]}, "next_atom_beyond_those_A": 2.37, "Voronoi_volume_A3": 10.3, "Bader_charge_e": -1.0}, "top_over_its_two_ends_eV": {"r²SCAN": [1.26, 0.83]}, "top_over_the_lowest_form_eV": {"r²SCAN": 1.62}}, {"hop": 4, "between_forms": ["I", "J"], "atoms_that_move_A": [["F", 1.43]], "F_at_the_top": {"height_A": -0.19, "neighbours_A": {"Al": [1.85], "Si": [1.98], "Ni": [2.02]}, "next_atom_beyond_those_A": 2.37, "Voronoi_volume_A3": 10.3, "Bader_charge_e": -0.99}, "top_over_its_two_ends_eV": {"r²SCAN": [0.36, 0.36]}, "top_over_the_lowest_form_eV": {"r²SCAN": 1.65}}, {"hop": 5, "between_forms": ["G", "E"], "atoms_that_move_A": [["F", 2.72]], "F_at_the_top": {"height_A": -0.09, "neighbours_A": {"Al": [1.71], "Si": [1.97]}, "next_atom_beyond_those_A": 2.23, "Voronoi_volume_A3": 10.2, "Bader_charge_e": -1.0}, "top_over_its_two_ends_eV": {"r²SCAN": [0.87, 1.28]}, "top_over_the_lowest_form_eV": {"r²SCAN": 1.66}}, {"hop": 6, "between_forms": ["L", "D"], "atoms_that_move_A": [["F", 1.77]], "F_at_the_top": {"height_A": -0.32, "neighbours_A": {"Al": [1.79], "Ni": [1.92]}, "next_atom_beyond_those_A": 2.21, "Voronoi_volume_A3": 10.4, "Bader_charge_e": -0.95}, "top_over_its_two_ends_eV": {"r²SCAN": [0.08, 1.32]}, "top_over_the_lowest_form_eV": {"r²SCAN": 1.68}}, {"hop": 7, "between_forms": ["K", "F"], "atoms_that_move_A": [["F", 2.51], ["Ni", 1.04], ["Ni", 1.03]], "F_at_the_top": {"height_A": -0.31, "neighbours_A": {"Al": [1.84], "Si": [2.01], "Ni": [2.1, 2.12]}, "next_atom_beyond_those_A": 2.51, "Voronoi_volume_A3": 10.5, "Bader_charge_e": -0.96}, "top_over_its_two_ends_eV": {"r²SCAN": [0.36, 1.3]}, "top_over_the_lowest_form_eV": {"r²SCAN": 1.74}}, {"hop": 8, "between_forms": ["H", "B"], "atoms_that_move_A": [["F", 1.64], ["Ni", 1.2]], "F_at_the_top": {"height_A": -0.33, "neighbours_A": {"Si": [1.94], "Al": [2.09], "Ni": [2.18, 2.19]}, "next_atom_beyond_those_A": 2.61, "Voronoi_volume_A3": 11.2, "Bader_charge_e": -0.98}, "top_over_its_two_ends_eV": {"r²SCAN": [0.69, 1.48]}, "top_over_the_lowest_form_eV": {"r²SCAN": 1.75}}], "lowest_route_along_[001]": {"hops_in_a_repeat": 13, "repeat_A": {"[001]": 14.32, "[1-10]": 0.0}, "highest_hop": 6, "migration_barrier_eV": {"r²SCAN": 1.68, "PBEsol": 1.39, "RPBE": 1.46}}, "lowest_route_along_[1-10]": {"hops_in_a_repeat": 6, "repeat_A": {"[001]": 0.0, "[1-10]": 8.1}, "highest_hop": 8, "migration_barrier_eV": {"r²SCAN": 1.75, "PBEsol": 1.51, "RPBE": 1.52}}}], "result": {"in the perfect crystal": {"migration_barrier_eV": {"r²SCAN": 0.34, "PBEsol": 0.24, "RPBE": 0.3}}, "along [001]": {"migration_barrier_eV": {"r²SCAN": 1.68, "PBEsol": 1.39, "RPBE": 1.46}}, "along [1-10]": {"migration_barrier_eV": {"r²SCAN": 1.75, "PBEsol": 1.51, "RPBE": 1.52}}, "segregation_energy_eV_negative_if_bound": {"r²SCAN": -2.9, "PBEsol": -2.64, "RPBE": -2.57}, "easiest_top_over_the_lowest_state_in_the_perfect_crystal_eV": {"r²SCAN": -1.22, "PBEsol": -1.25, "RPBE": -1.11}, "easiest_direction_less_the_perfect_crystal_eV": {"r²SCAN": 1.34, "PBEsol": 1.15, "RPBE": 1.16}, "agreement": "The methods agree on the sign. In r²SCAN, PBEsol and RPBE the migration barrier is higher along the interface. They span 0.19 eV, or 14% of the largest.", "with_the_segregation_energy_counted": {"about": "That difference plus the segregation energy is the change in the activation energy of the flux that this defect carries, while it's dilute and in equilibrium with the perfect crystal. A strongly bound one soon fills its sites, and then gains less. Another defect may carry more.", "easiest_direction_less_the_perfect_crystal_eV": {"r²SCAN": -1.56, "PBEsol": -1.49, "RPBE": -1.41}, "agreement": "The methods agree on the sign. In r²SCAN, PBEsol and RPBE that flux has a lower activation energy along the interface. They span 0.15 eV, or 10% of the largest."}, "log10_rates": {"about": "The common logarithm of (kT/h) exp(−E/kT), per second, with that migration barrier as E. The prefactor is assumed, and entropies and correlation are left out, so it may be off by a few powers of ten. It's for a defect that is already there.", "at_100_C": {"easiest direction": {"r²SCAN": -9.8, "PBEsol": -5.9, "RPBE": -6.8, "spread": 3.9}, "perfect crystal": {"r²SCAN": 8.3, "PBEsol": 9.6, "RPBE": 8.8, "spread": 1.3}}, "at_400_C": {"easiest direction": {"r²SCAN": 0.6, "PBEsol": 2.7, "RPBE": 2.2, "spread": 2.1}, "perfect crystal": {"r²SCAN": 10.6, "PBEsol": 11.4, "RPBE": 10.9, "spread": 0.8}}}}, "structures": {"of": "F as an interstitial, at the interface, relaxed in r²SCAN", "cell_A": [[0.0, 8.0993, 0.0], [-14.3177, 0.0, 0.0], [-0.8607, 0.5559, 22.5271]], "interface_at_z_A": 11.26, "symbols": "Ni Al Ni Al Ni Al Ni Al Ni Al Ni Al Ni Al Ni Al Ni Al Ni Al Si Si Si Si Si Si Si Si Si Si Si Si Si Si C C C C C C C C C C C C C C Ni Al Ni Al Ni Al Ni Al Ni Al Ni Al Ni Al Ni Al Ni Al Ni Al Ni Al Ni Al Ni Al Ni Al Ni Al Ni Al Ni Al Ni Al Ni Al Ni Al Ni Al Ni Al Ni Al Ni Al Ni Al Ni Al Ni Al Ni Al Ni Al Ni Al Ni Al Ni Al Ni Al Ni Al Ni Al Ni Al Ni Al Ni Al Ni Al Ni Al Ni Al Ni Al Ni Al Ni Al Ni Al Ni Al Ni Al Ni Al Ni Al Ni Al Si Si Si Si Si Si Si Si Si Si Si Si Si Si C C C C C C C C C C C C C C Si Si Si Si Si Si Si Si Si Si Si Si Si Si C C C C C C C C C C C C C C Si Si Si Si Si Si Si Si Si Si Si Si Si Si C C C C C C C C C C C C C C F", "lowest_form_A": [[3.3, -7.8, 0.06], [3.6, -5.19, 22.38], [3.07, -3.89, 0.06], [4.56, -1.76, 0.01], [5.9, -7.74, 0.18], [6.37, -5.08, 22.5], [5.03, -3.13, 22.41], [7.32, -1.6, 0.0], [8.5, -7.68, 0.1], [9.15, -5.04, 22.47], [8.68, -3.48, 0.05], [9.3, -0.97, 22.52], [10.6, -7.08, 22.41], [12.08, -5.1, 22.45], [11.54, -3.57, 0.05], [12.23, -1.12, 22.46], [-0.55, -7.27, 22.4], [0.71, -5.25, 22.44], [0.19, -3.8, 0.05], [0.87, -1.23, 22.45], [12.34, -2.33, 19.96], [1.07, -2.9, 19.98], [4.13, -3.46, 20.0], [7.25, -4.01, 20.0], [10.3, -4.6, 19.94], [13.34, -5.19, 19.94], [2.07, -5.78, 19.99], [5.16, -6.37, 20.08], [8.26, -6.94, 20.05], [11.32, -7.52, 19.98], [0.05, 0.02, 19.97], [3.09, -0.55, 20.0], [6.19, -1.16, 19.96], [9.28, -1.75, 19.97], [-0.62, -3.47, 20.56], [2.45, -4.05, 20.63], [5.53, -4.59, 20.65], [8.61, -5.18, 20.53], [11.64, -5.78, 20.58], [0.36, -6.33, 20.63], [3.43, -6.91, 20.68], [6.54, -7.54, 20.73], [9.64, 0.0, 20.66], [12.68, -0.56, 20.57], [1.4, -1.14, 20.51], [4.49, -1.73, 20.64], [7.57, -2.28, 20.61], [10.65, -2.88, 20.56], [3.05, -5.77, 1.97], [4.48, -3.71, 1.98], [3.08, -1.7, 1.93], [4.47, -7.74, 2.09], [5.85, -5.71, 1.97], [7.27, -3.65, 1.99], [5.9, -1.64, 2.03], [7.28, -7.69, 2.11], [8.67, -5.64, 1.94], [10.14, -3.63, 1.99], [8.72, -1.59, 2.02], [10.14, -7.67, 1.94], [11.54, -5.67, 1.88], [13.03, -3.67, 1.95], [11.62, -1.62, 1.93], [13.04, -7.72, 1.83], [0.14, -5.72, 1.92], [1.62, -3.72, 1.97], [0.21, -1.67, 1.86], [1.63, -7.76, 1.9], [3.02, -3.68, 3.98], [4.43, -1.64, 4.04], [3.0, -7.69, 4.0], [4.46, -5.68, 4.03], [5.87, -3.65, 4.01], [7.3, -1.63, 4.06], [5.87, -7.71, 4.1], [7.31, -5.67, 4.05], [8.72, -3.63, 3.99], [10.19, -1.62, 3.98], [8.75, -7.72, 4.01], [10.16, -5.68, 3.98], [11.61, -3.64, 3.97], [13.07, -1.62, 3.92], [11.61, -7.72, 3.89], [13.01, -5.69, 3.93], [0.16, -3.67, 3.95], [1.59, -1.64, 3.96], [0.15, -7.69, 3.87], [1.58, -5.69, 3.96], [2.98, -1.6, 6.05], [4.41, -7.68, 6.04], [2.98, -5.67, 6.01], [4.42, -3.64, 6.03], [5.85, -1.6, 6.07], [7.35, -7.68, 6.06], [5.88, -5.69, 6.09], [7.3, -3.65, 6.05], [8.77, -1.62, 6.02], [10.21, -7.69, 5.97], [8.77, -5.67, 6.08], [10.18, -3.66, 5.97], [11.65, -1.64, 5.97], [13.05, -7.7, 5.91], [11.62, -5.65, 6.02], [13.05, -3.65, 5.94], [0.15, -1.63, 6.0], [1.54, -7.69, 5.96], [0.12, -5.66, 5.96], [1.58, -3.64, 5.99], [2.93, -7.64, 8.0], [4.37, -5.65, 8.05], [2.94, -3.63, 8.06], [4.39, -1.59, 8.08], [5.86, -7.67, 8.04], [7.34, -5.66, 8.14], [5.81, -3.64, 8.08], [7.34, -1.54, 7.98], [8.86, -7.71, 8.05], [10.25, -5.7, 8.1], [8.83, -3.65, 8.02], [10.25, -1.64, 7.99], [11.68, -7.78, 7.92], [12.99, -5.68, 8.05], [11.65, -3.62, 7.93], [13.1, -1.62, 8.04], [0.11, -7.64, 7.97], [1.51, -5.64, 8.0], [0.1, -3.66, 7.98], [1.53, -1.59, 8.08], [2.8, -5.66, 10.04], [4.36, -3.58, 10.05], [2.93, -1.48, 10.15], [4.34, -7.71, 10.04], [5.6, -5.83, 10.07], [7.35, -3.34, 9.79], [5.92, -1.47, 10.01], [7.37, -7.68, 10.04], [9.02, -5.86, 10.21], [10.26, -3.7, 9.99], [8.93, -1.64, 10.0], [10.34, -7.78, 10.0], [11.65, -5.78, 10.84], [13.01, -3.69, 10.01], [11.73, -1.74, 10.06], [13.05, -7.71, 10.01], [0.04, -5.62, 10.05], [1.51, -3.6, 10.01], [0.17, -1.56, 10.32], [1.51, -7.66, 10.0], [3.11, -0.67, 12.41], [6.13, -1.22, 12.35], [9.2, -1.77, 12.32], [12.26, -2.32, 12.34], [1.03, -2.87, 12.43], [4.12, -3.49, 12.49], [7.17, -4.1, 12.83], [10.22, -4.68, 12.47], [13.38, -5.25, 12.38], [2.12, -5.82, 12.32], [5.16, -6.39, 12.39], [8.24, -6.96, 12.42], [11.3, -7.57, 12.47], [0.05, -0.11, 12.42], [4.47, -1.76, 13.12], [7.52, -2.34, 13.09], [10.58, -2.92, 13.03], [13.64, -3.49, 13.02], [2.4, -4.08, 13.05], [5.46, -4.68, 13.17], [8.56, -5.25, 13.18], [11.64, -5.8, 13.05], [0.41, -6.42, 13.0], [3.46, -6.99, 13.03], [6.52, -7.56, 13.04], [9.58, -0.04, 13.04], [12.65, -0.61, 13.07], [1.42, -1.18, 13.13], [1.41, -1.18, 14.99], [4.47, -1.75, 14.99], [7.54, -2.32, 14.99], [10.6, -2.91, 14.93], [13.66, -3.49, 14.92], [2.41, -4.07, 14.95], [5.46, -4.67, 15.05], [8.57, -5.25, 15.05], [11.64, -5.8, 14.96], [0.39, -6.4, 14.92], [3.45, -6.97, 14.94], [6.52, -7.55, 14.95], [9.59, -0.03, 14.94], [12.66, -0.61, 14.96], [2.78, -2.34, 15.6], [5.84, -2.91, 15.61], [8.9, -3.48, 15.59], [11.97, -4.06, 15.55], [0.71, -4.65, 15.55], [3.77, -5.24, 15.61], [6.86, -5.82, 15.63], [9.94, -6.4, 15.59], [13.0, -6.96, 15.55], [1.75, -7.53, 15.58], [4.82, -0.0, 15.6], [7.89, -0.58, 15.58], [10.95, -1.18, 15.56], [-0.3, -1.76, 15.57], [-0.29, -1.75, 17.46], [2.77, -2.33, 17.48], [5.84, -2.9, 17.49], [8.91, -3.47, 17.48], [11.98, -4.05, 17.44], [0.72, -4.63, 17.45], [3.78, -5.22, 17.51], [6.86, -5.8, 17.53], [9.94, -6.38, 17.49], [13.0, -6.95, 17.45], [1.75, -7.52, 17.47], [4.82, 0.01, 17.49], [7.9, -0.58, 17.48], [10.96, -1.16, 17.46], [1.08, -2.9, 18.08], [4.15, -3.48, 18.11], [7.21, -4.04, 18.1], [10.29, -4.63, 18.05], [13.34, -5.21, 18.05], [2.08, -5.79, 18.11], [5.16, -6.37, 18.17], [8.23, -6.96, 18.13], [11.3, -7.52, 18.08], [0.04, 0.01, 18.07], [3.13, -0.57, 18.1], [6.19, -1.15, 18.09], [9.26, -1.72, 18.08], [12.33, -2.31, 18.06], [7.15, -4.39, 11.17]], "top_of_the_easiest_route_A": [[3.3, -7.8, 0.06], [3.6, -5.19, 22.38], [3.07, -3.89, 0.06], [4.56, -1.76, 0.01], [5.9, -7.74, 0.18], [6.37, -5.08, 22.5], [5.03, -3.13, 22.41], [7.32, -1.6, 0.0], [8.5, -7.68, 0.1], [9.15, -5.04, 22.47], [8.68, -3.48, 0.05], [9.3, -0.97, 22.52], [10.6, -7.08, 22.41], [12.08, -5.1, 22.45], [11.54, -3.57, 0.05], [12.23, -1.12, 22.46], [-0.55, -7.27, 22.4], [0.71, -5.25, 22.44], [0.19, -3.8, 0.05], [0.87, -1.23, 22.45], [12.34, -2.33, 19.96], [1.07, -2.9, 19.98], [4.13, -3.46, 20.0], [7.25, -4.01, 20.0], [10.3, -4.6, 19.94], [13.34, -5.19, 19.94], [2.07, -5.78, 19.99], [5.16, -6.37, 20.08], [8.26, -6.94, 20.05], [11.32, -7.52, 19.98], [0.05, 0.02, 19.97], [3.09, -0.55, 20.0], [6.19, -1.16, 19.96], [9.28, -1.75, 19.97], [-0.62, -3.47, 20.56], [2.45, -4.05, 20.63], [5.53, -4.59, 20.65], [8.61, -5.18, 20.53], [11.64, -5.78, 20.58], [0.36, -6.33, 20.63], [3.43, -6.91, 20.68], [6.54, -7.54, 20.73], [9.64, 0.0, 20.66], [12.68, -0.56, 20.57], [1.4, -1.14, 20.51], [4.49, -1.73, 20.64], [7.57, -2.28, 20.61], [10.65, -2.88, 20.56], [3.05, -5.76, 1.97], [4.48, -3.71, 1.98], [3.08, -1.7, 1.93], [4.47, -7.75, 2.1], [5.85, -5.71, 1.97], [7.27, -3.65, 1.99], [5.89, -1.64, 2.03], [7.28, -7.69, 2.1], [8.67, -5.64, 1.94], [10.14, -3.63, 1.98], [8.72, -1.59, 2.02], [10.14, -7.67, 1.94], [11.54, -5.67, 1.88], [13.04, -3.67, 1.95], [11.63, -1.63, 1.93], [13.04, -7.72, 1.84], [0.14, -5.73, 1.93], [1.62, -3.72, 1.98], [0.22, -1.67, 1.86], [1.63, -7.76, 1.91], [3.02, -3.68, 3.98], [4.43, -1.65, 4.05], [3.0, -7.69, 4.04], [4.46, -5.69, 4.05], [5.87, -3.66, 4.01], [7.3, -1.64, 4.05], [5.87, -7.72, 4.1], [7.31, -5.68, 4.04], [8.73, -3.64, 3.98], [10.19, -1.63, 3.98], [8.75, -7.73, 4.0], [10.16, -5.68, 3.98], [11.61, -3.65, 3.97], [13.08, -1.63, 3.94], [11.62, -7.73, 3.88], [13.01, -5.7, 3.94], [0.17, -3.68, 3.96], [1.6, -1.64, 3.98], [0.16, -7.7, 3.89], [1.58, -5.7, 3.98], [2.99, -1.62, 6.07], [4.43, -7.7, 6.07], [3.0, -5.7, 6.06], [4.45, -3.66, 6.05], [5.87, -1.62, 6.08], [7.35, -7.7, 6.04], [5.9, -5.71, 6.09], [7.32, -3.67, 6.04], [8.76, -1.64, 6.01], [10.21, -7.7, 5.95], [8.77, -5.69, 6.07], [10.17, -3.67, 5.98], [11.63, -1.65, 5.98], [13.04, -7.71, 5.92], [11.6, -5.66, 6.03], [13.04, -3.66, 5.95], [0.16, -1.64, 6.02], [1.55, -7.71, 6.01], [0.12, -5.68, 5.98], [1.58, -3.66, 6.0], [3.0, -7.62, 8.07], [4.47, -5.64, 8.11], [2.97, -3.7, 8.03], [4.43, -1.62, 8.1], [5.95, -7.69, 8.02], [7.38, -5.67, 8.12], [5.9, -3.64, 8.08], [7.36, -1.64, 8.04], [8.83, -7.75, 8.01], [10.22, -5.7, 8.13], [8.8, -3.66, 8.03], [10.22, -1.65, 8.0], [11.61, -7.77, 7.92], [12.97, -5.67, 8.04], [11.62, -3.62, 7.94], [13.05, -1.62, 8.04], [0.07, -7.65, 8.0], [1.5, -5.66, 8.01], [0.09, -3.64, 7.98], [1.56, -1.58, 8.11], [2.8, -5.63, 10.04], [4.51, -3.64, 10.07], [3.13, -1.07, 10.1], [4.61, -7.54, 10.06], [5.98, -5.69, 10.16], [7.37, -3.6, 10.04], [5.97, -1.52, 10.04], [7.42, -7.74, 10.03], [8.83, -5.77, 10.29], [10.21, -3.7, 10.0], [8.88, -1.66, 10.02], [10.23, -7.75, 10.02], [11.56, -5.76, 10.85], [12.96, -3.66, 10.02], [11.63, -1.71, 10.06], [12.93, -7.67, 9.99], [-0.06, -5.62, 10.07], [1.4, -3.67, 9.95], [-0.02, -1.52, 10.24], [1.44, -7.61, 10.03], [3.14, -0.59, 12.43], [6.14, -1.22, 12.36], [9.19, -1.76, 12.32], [12.25, -2.31, 12.34], [0.98, -2.9, 12.52], [4.15, -3.54, 12.52], [7.16, -4.11, 12.5], [10.21, -4.67, 12.49], [13.37, -5.25, 12.38], [2.12, -5.8, 12.34], [5.2, -6.37, 12.42], [8.23, -6.95, 12.44], [11.29, -7.56, 12.47], [0.05, -0.11, 12.4], [4.46, -1.76, 13.1], [7.52, -2.34, 13.06], [10.56, -2.91, 13.03], [13.61, -3.5, 13.06], [2.39, -4.08, 13.09], [5.5, -4.67, 13.16], [8.54, -5.24, 13.13], [11.64, -5.8, 13.05], [0.4, -6.42, 13.0], [3.48, -6.95, 13.06], [6.53, -7.57, 13.05], [9.58, -0.03, 13.04], [12.65, -0.61, 13.06], [1.43, -1.18, 13.1], [1.42, -1.18, 14.98], [4.47, -1.76, 14.97], [7.53, -2.33, 14.95], [10.59, -2.91, 14.93], [13.65, -3.49, 14.95], [2.41, -4.08, 14.97], [5.49, -4.66, 15.02], [8.55, -5.23, 15.01], [11.63, -5.8, 14.96], [0.39, -6.4, 14.92], [3.46, -6.96, 14.95], [6.52, -7.55, 14.96], [9.58, -0.03, 14.94], [12.65, -0.6, 14.95], [2.77, -2.34, 15.6], [5.84, -2.9, 15.6], [8.9, -3.48, 15.58], [11.96, -4.06, 15.56], [0.71, -4.65, 15.56], [3.79, -5.22, 15.62], [6.86, -5.82, 15.63], [9.93, -6.38, 15.58], [13.0, -6.96, 15.55], [1.76, -7.53, 15.58], [4.82, -0.01, 15.59], [7.89, -0.59, 15.58], [10.95, -1.17, 15.56], [-0.3, -1.75, 15.57], [-0.29, -1.74, 17.46], [2.77, -2.33, 17.48], [5.85, -2.9, 17.48], [8.91, -3.47, 17.47], [11.97, -4.05, 17.44], [0.72, -4.64, 17.45], [3.79, -5.22, 17.51], [6.87, -5.8, 17.52], [9.93, -6.38, 17.48], [12.99, -6.95, 17.45], [1.75, -7.52, 17.47], [4.82, 0.0, 17.48], [7.89, -0.58, 17.47], [10.96, -1.16, 17.46], [1.08, -2.9, 18.08], [4.15, -3.47, 18.11], [7.21, -4.04, 18.1], [10.28, -4.62, 18.05], [13.33, -5.2, 18.06], [2.08, -5.78, 18.11], [5.16, -6.37, 18.17], [8.23, -6.96, 18.13], [11.3, -7.52, 18.08], [0.04, 0.02, 18.07], [3.13, -0.57, 18.1], [6.19, -1.15, 18.09], [9.26, -1.72, 18.08], [12.33, -2.31, 18.06], [2.52, -2.69, 10.94]]}, "run_times": ["search for forms and paths on the learned potential PET-MAD (233 atoms): 7,725 s on 16 vCPUs (AMD EPYC).", "r²SCAN relaxations of forms, paths and saddles in the DFT code, 23 runs (233 atoms): 14 to 160 s each on one H100.", "force constants on the learned potential PET-MAD, from which DFT's optimiser starts, 17 runs (233 atoms): 64 to 322 s each on 8 vCPUs (AMD EPYC, Intel Xeon).", "search for forms and paths on the learned potential PET-MAD, 21 runs (129 to 233 atoms): 4 to 2,069 s each on 8 vCPUs (AMD EPYC, Intel Xeon).", "r²SCAN single point, with a search for lower electronic states, in the DFT code, 21 runs (232 to 233 atoms): 57 to 100 s each on one H100.", "PBEsol stresses of the perfect crystal, for its lattice, in the DFT code (2 atoms): 5 s on 16 vCPUs (AMD EPYC).", "PBEsol single point, with a search for lower electronic states, in the DFT code, 6 runs (232 to 233 atoms): 24 to 35 s each on one H100.", "RPBE stresses of the perfect crystal, for its lattice, in the DFT code (2 atoms): 7 s on 16 vCPUs (AMD EPYC).", "RPBE single point, with a search for lower electronic states, in the DFT code, 6 runs (232 to 233 atoms): 27 to 39 s each on one H100.", "r²SCAN relaxations of forms, paths and saddles in the DFT code, 13 runs (129 atoms): 95 to 2,914 s each on 8 vCPUs (AMD EPYC, Intel Xeon).", "r²SCAN single point, with a search for lower electronic states, in the DFT code, 4 runs (128 to 129 atoms): 307 to 982 s each on 16 vCPUs (AMD EPYC, Intel Xeon).", "PBEsol single point, with a search for lower electronic states, in the DFT code, 2 runs (129 atoms): 100 to 114 s each on 16 vCPUs (AMD EPYC, Intel Xeon).", "RPBE single point, with a search for lower electronic states, in the DFT code, 2 runs (129 atoms): 134 to 221 s each on 16 vCPUs (Intel Xeon).", "PBEsol single point, with a search for lower electronic states, in the DFT code (128 atoms): 19 s on one H200.", "RPBE single point, with a search for lower electronic states, in the DFT code (128 atoms): 20 s on one H200."]}